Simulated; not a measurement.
{"formula": "C13H10CuN2O4", "space_group": "P2_1", "property": "effective masses", "method": {"name": "r²SCAN+rVV10 without spin–orbit coupling or phonons, as the bare bands' conductivity masses, averaged over each edge's carriers at 300 K", "program": "The DFT code and BoltzTraP2 26.3.1", "known_error": "We have no test on magnets or on bands as narrow as its electrons' and holes', whose masses depend strongly on the functional, and whose real carriers often hop as small polarons."}, "notes": ["The layers lie in the ab plane.", "A carrier's mass is the harmonic mean over directions.", "The distance to the next band is the least at one k-point, among the states within 0.1 eV of the edge.", "A density-of-states mass is that of one band with both spins which would hold as many carriers.", "The moments are held in their order, which a real crystal may have lost at 300 K. Another order, even of nearly the same energy, can halve or double a heavy mass.", "Values are capped at 50 mₑ. A heavier mass is only rough, and the interpolation's noise can make it far too light.", "Coordinates of k are in the reciprocal axes of the conventional cell.", "The remaining notes are on the crystal's structure and ground state.", "r²SCAN binds monovalent Cu in oxides too weakly against divalent Cu and the metal, by about 0.1 eV for each Cu atom in our test against measurement. So it makes Cu₂O unstable against CuO and Cu, though the real one is stable.", "Without a U, the gap in r²SCAN+rVV10 of a compound with moments on an open d shell can be several times too narrow.", "r²SCAN+rVV10 can choose the wrong magnetic order, or give one to a crystal that really has none."], "caution": "Some of these results are doubtful; see the notes after them.", "structure": {"cell": {"a": 6.635, "b": 6.072, "c": 14.333, "beta": 97.74}, "sites": [["N", "2a", 0.1088, 0, 0.1148], ["N", "2a", 0.1789, 0.1164, 0.2744], ["H", "2a", 0.0547, 0.2451, 0.0137], ["H", "2a", 0.1193, 0.552, 0.1289], ["H", "2a", 0.1656, 0.7951, 0.2305], ["H", "2a", 0.1908, 0.4511, 0.3018], ["H", "2a", 0.2754, 0.8665, 0.5785], ["H", "2a", 0.274, 0.3313, 0.7557], ["H", "2a", 0.354, 0.6469, 0.701], ["H", "2a", 0.3234, 0.257, 0.9267], ["H", "2a", 0.4082, 0.572, 0.8725], ["H", "2a", 0.386, 0.8773, 0.9859], ["Cu", "2a", 0.2319, 0.967, 0.4165], ["C", "2a", 0.0832, 0.1456, 0.5696], ["C", "2a", 0.0953, 0.2114, 0.0884], ["C", "2a", 0.1281, 0.3826, 0.1525], ["C", "2a", 0.1519, 0.9642, 0.2068], ["C", "2a", 0.1677, 0.3273, 0.2469], ["C", "2a", 0.2795, 0.0282, 0.6127], ["C", "2a", 0.3095, -0.0062, 0.7171], ["C", "2a", 0.3044, 0.1656, 0.7813], ["C", "2a", 0.3468, 0.7802, 0.7511], ["C", "2a", 0.3333, 0.1233, 0.8774], ["C", "2a", 0.3775, 0.7384, 0.8473], ["C", "2a", 0.3695, 0.9099, 0.9109], ["C", "2a", 0.449, 0.1565, 0.5731], ["O", "2a", 0.0178, 0.7474, 0.3764], ["O", "2a", 0.0393, 0.1367, 0.4811], ["O", "2a", 0.4314, 0.7695, 0.3708], ["O", "2a", 0.4541, 0.1444, 0.4855]], "relaxed_in": "r²SCAN+rVV10", "starting_structure": "a measured one from the Crystallography Open Database"}, "values": {"electron_mass_mₑ": 11, "electron_masses_by_direction_mₑ": {"along a": 4.1, "along b": 35, "normal to the ab plane": "over 50"}, "electron_mass_within_layers_mₑ": 7.3, "electron_density_of_states_mass_mₑ": 7.9, "effective_density_of_conduction_states_at_300_K_per_cm3": 5.6e+20, "conduction_bottom_at": "near k = (0.5, 0.43, −0.5)", "distance_to_the_next_conduction_band_of_its_spin_eV": 0.0, "distance_to_the_conduction_bottom_of_the_other_spin_eV": 1.57, "hole_mass_mₑ": 21, "hole_masses_by_direction_mₑ": {"at 6° from [101]": 11, "at 25° from a": 38, "along b": 48}, "hole_mass_within_layers_mₑ": 34, "hole_density_of_states_mass_mₑ": 7.5, "effective_density_of_valence_states_at_300_K_per_cm3": 5.1e+20, "valence_top_at": "zone-boundary point k = (0.5, 0, −0.5)", "distance_to_the_next_valence_band_of_its_spin_eV": 0.0, "distance_to_the_valence_top_of_the_other_spin_eV": 0.15}, "ground_state": {"method": "r²SCAN+rVV10", "program": "dft", "energy_above_hull_meV_per_atom": 238, "magnetic_order": "ferromagnetic", "kind_of_order_is_decided_in_this_method": false}, "notes_on_the_results": {"notes": ["Electrons, whose edge lies at a point near k = (0.5, 0.43, −0.5): 4.06 mₑ along a, 35.4 along b and 6100 normal to the ab plane, with a harmonic mean of 10.9. Within the layers the mass runs from 4.06 mₑ along a to 35.4 along b, with a harmonic mean of 7.28. Their density-of-states mass, that of one band with both spins which would hold as many carriers as all their valleys do, is 7.93 mₑ. At the edge's own wavevector, the next band of its spin lies 0.01 eV higher. Among the states within 0.1 eV of the edge, that vertical distance falls to zero. The other spin's edge lies about 1.57 eV higher.", "HSE06 puts the valence top at zone-boundary point k = (0, 0, 0.5), so the holes' masses may differ from these.", "The gap of these bands, 1.55 eV, is well under HSE06's, 3.76, but HSE06 can overstate the gaps of such compounds, so either may be the nearer.", "The remaining notes are on the crystal's structure and ground state.", "The magnetic order is undecided, since the lowest states are too close to rank with confidence."]}, "run_times": {"this_property": ["r²SCAN+rVV10 single point with band energies, 5 runs (60 atoms, 72 k-points, spin-polarised): from 72 s (bands at 1 k-point) to 6.8 min (bands at 320 k-points) on 16 vCPUs (AMD EPYC), summing to 20 min.", "BoltzTraP2, band interpolation and Boltzmann transport (60 atoms, 7 bands, 189 irreducible k-points): 3 s on 4 vCPUs (Intel Xeon).", "Together these used 5.3 vCPU-hours."]}}